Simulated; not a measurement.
{"formula": "TlGe3TaO9", "space_group": "P-6c2", "property": "dielectric response", "method": {"name": "r²SCAN perturbation theory, at 0 K", "program": "dft", "known_error": "In our tests against measurements, in r²SCAN, electronic permittivities under 5, in transition metals' compounds, were typically 10% off (4 crystals), and static ones under 20 were 4% off (85, mostly measured at room temperature)."}, "notes": ["The indices and the reflectance, at normal incidence, hold well below the gap and above the vibrations, and the polarisability is by Clausius and Mossotti's relation. A single permittivity is a mean over directions, and the single index and the reflectance follow from the mean electronic permittivity. The principal indices are listed lowest first, and the birefringence is their spread.", "Tensors have x along a and y in the plane of a and b, and a Born tensor is that of the atom at its site's listed position, with a row for each direction of the field. An element's sites are numbered in the structure's order.", "The listed frequencies are harmonic, at Γ and transverse, with each degenerate set given once. Stability away from Γ wasn't calculated.", "The static permittivity is for a cell that keeps its shape, so it leaves out any part from a piezoelectric strain.", "The values leave out spin–orbit coupling.", "The remaining notes are on the crystal's structure and ground state.", "In a wide-gap oxide of Ti, V, Nb, Ta, Mo or W, the gap in r²SCAN is typically 0 to 15% below the measured edge of absorption, by our tests."], "structure": {"cell": {"a": 7.047, "c": 10.196}, "sites": [["Tl", "2a", 0, 0, 0], ["Ge", "6k", 0.4511, 0.0445, 0.25], ["Ta", "2c", "1/3", "2/3", 0], ["O", "6k", 0.4032, 0.2666, 0.25], ["O", "12l", 0.1063, 0.4333, 0.1102]], "relaxed_in": "r²SCAN", "starting_structure": "a measured one from the Crystallography Open Database"}, "values": {"static_permittivity": 13.1, "electronic_permittivity": 3.38, "ionic_permittivity": 9.75, "refractive_index": 1.84, "principal_refractive_indices": [1.831, 1.831, 1.852], "birefringence": 0.021, "reflectance_below_the_gap": 0.087, "electronic_polarisability_Å3_per_formula_unit": 23.2, "static_permittivity_tensor": [[14.1, 0, 0], [0, 14.1, 0], [0, 0, 11.2]], "electronic_permittivity_tensor": [[3.35, 0, 0], [0, 3.35, 0], [0, 0, 3.43]], "born_charges_e": [{"site": "Tl", "mean": 1.73, "tensor": [[2.0, 0, 0], [0, 2.0, 0], [0, 0, 1.19]]}, {"site": "Ge", "mean": 3.71, "tensor": [[3.07, -0.12, 0], [0.4, 4.23, 0], [0, 0, 3.82]]}, {"site": "Ta", "mean": 6.7, "tensor": [[6.28, 0, 0], [0, 6.28, 0], [0, 0, 7.54]]}, {"site": "O1", "mean": -1.87, "tensor": [[-1.5, 0.64, 0], [0.4, -2.96, 0], [0, 0, -1.16]]}, {"site": "O2", "mean": -2.32, "tensor": [[-1.83, -0.62, 0.98], [-0.69, -2.35, 0.79], [1.12, 0.98, -2.78]]}], "infrared_active_frequencies_cm-1": [33, 42, 107, 114, 153, 201, 213, 218, 263, 285, 310, 380, 403, 436, 541, 543, 732, 783, 803, 918, 919], "permittivity_that_each_adds": [0.37, 3.85, 0.0, 0.17, 0.14, 0.41, 1.62, 0.02, 0.53, 0.04, 0.96, 0.13, 0.19, 0.01, 0.03, 0.21, 0.54, 0.47, 0.03, 0.0, 0.02], "other_optical_frequencies_cm-1": [30, 32, 69, 100, 116, 119, 135, 153, 160, 176, 193, 222, 253, 258, 262, 322, 329, 384, 390, 406, 415, 422, 460, 486, 512, 512, 773, 800, 833, 835, 884, 973, 988], "highest_polar_longitudinal_frequency_cm-1": 930}, "measured": ["Measured: highest zone-centre phonon 985 cm⁻¹ (powder, Raman)."], "ground_state": {"method": "r²SCAN", "program": "dft", "energy_above_hull_meV_per_atom": 15, "magnetic_order": "none"}, "notes_on_the_results": {"notes": ["Of the 9.75 that the ions add to the mean permittivity, 3.85 comes from the vibration at 42 cm⁻¹ (kinetic energy 72% Tl and 12% Ge), 1.62 from that at 213 cm⁻¹ (58% O and 40% Ta) and 0.96 from that at 310 cm⁻¹ (75% O and 16% Ta). The lowest vibration that adds 0.1 or more is at 33 cm⁻¹ (72% Tl, 10% Ta and 10% Ge), and adds 0.37. The polar vibrations' mean frequency, weighted by what each adds and taken over inverse squares, is 61 cm⁻¹.", "The lowest optical vibration's kinetic energy is 97% Tl, and the highest one's 90% O."]}, "run_times": {"this_property": ["r²SCAN DFPT Γ-point phonons, permittivity and Born charges with their ground state (28 atoms, 48 k-points, further k-points of its own for the field's response): 2.5 min on 16 vCPUs (Intel Xeon)."]}}